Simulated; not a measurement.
{"formula": "KFe3(SeO4)2(OH)6", "space_group": "R-3m", "property": "surface energy and band edges", "of": {"face": "(0 1 -1 2)", "terminations": ["O, with 3 O at 0.67 Å beneath it as cut", "2 O, with 2 H at 0.59 Å beneath it as cut"]}, "method": {"name": "r²SCAN+U (U = 2.5 eV on Fe) on a slab, with HSE06 for the band edges that are marked so", "program": "dft", "known_error": "Magnets with a gap are untested, and on ten faces of other crystals ionisation energies were on average 0.8 eV too low in r²SCAN and 0.4 eV off in HSE06, and up to 1.7 and 1.1 too low. No slab in those tests had a U."}, "notes": ["The slab was started in the crystal's magnetic order, and no other was tried at the face.", "The band edges are the crystal's own, and leave out the face's states in the gap, which either side may hold.", "The moments are sizes, for each element's outermost atoms, however deep those lie. Each is within a sphere whose radius is about 0.4 of its atom's shortest bond, so a change in that bond at the face changes the value by that alone.", "The cut parts a slightly buckled plane of atoms, and a face that ends in the whole plane can have very different values.", "The cut breaks 7.4 K–O (2.89 to 2.93 Å) and 5.6 Fe–O (1.99 to 2.07 Å) bonds per nm², besides 3.7 H···O (1.94 Å) hydrogen bonds, for the two new faces together.", "The slab's two sides differ, so its energy and stress are their means, and any pair of numbers is in the order of the terminations.", "With a U, the d or f electrons at a face may have several states, and no other was sought.", "The slab is bare and stoichiometric. A learned potential (PET-OMat) chose its cut and starting positions, from which r²SCAN+U relaxed it, with its middle held. A reconstruction may have been missed.", "The remaining notes are on the crystal's structure and ground state.", "In our tests on oxides, the gap in r²SCAN with a U missed measured ones by 0.5 eV on average, and was about as often too wide as too narrow.", "r²SCAN+U can choose the wrong magnetic order, or give one to a crystal that really has none."], "caution": "Some of these results are doubtful; see the notes after them.", "structure": {"cell": {"a": 7.427, "c": 17.516}, "sites": [["K", "3a", 0, 0, 0], ["Fe", "9d", 0.5, 0, 0.5], ["H", "18h", 0.1383, 0.8617, 0.55], ["Se", "6c", 0, 0, 0.312], ["O", "6c", 0, 0, 0.4052], ["O", "18h", 0.121, 0.879, 0.7199], ["O", "18h", 0.1258, 0.8742, 0.1393]], "relaxed_in": "r²SCAN+U (U = 2.5 eV on Fe)", "starting_structure": "a measured one from the Crystallography Open Database", "slab": {"atoms": 78, "thickness_A": 15.6, "surface_cell": {"a": 7.24, "b": 7.43, "gamma": 89.9}}}, "values": {"mean_surface_energy_J_per_m2": 0.57, "ionisation_energy_eV": [7.69, 6.96], "electron_affinity_eV": [5.47, 4.73], "ionisation_energy_hse06_eV": [8.52, 7.77], "electron_affinity_hse06_eV": [5.25, 4.5], "filled_surface_states_above_valence_top_eV": 0.59, "mean_tensile_surface_stress_averaged_over_directions_N_per_m": 0.6, "outer_atoms_move_out_from_slab_middle_A": [{"O": -0.06}, {"O": 0.04}], "moment_within_spheres_of_topmost_atoms_μB": [{"Fe": 3.93}, {"Fe": 3.82}], "their_moment_within_spheres_in_the_crystal_μB": [{"Fe": 4.03}, {"Fe": 4.04}]}, "ground_state": {"method": "r²SCAN+U", "program": "dft", "energy_above_hull_meV_per_atom": 0, "magnetic_order": "ferrimagnetic", "kind_of_order_is_decided_in_this_method": false}, "notes_on_the_results": {"notes": ["Those differ slightly, which adds to the error of any difference between the runs, and can by itself fail a check.", "Relaxing moves H atoms by up to 1.3 Å, so the values are of a face that has rearranged, and may no longer end as it was cut.", "The remaining notes are on the crystal's structure and ground state.", "The magnetic order is undecided, since the lowest states are too close to rank with confidence.", "The gap depends on the order: in r²SCAN+U and on the same k-points, another state, with opposed spins and no net moment, has a gap that is 0.34 eV wider.", "A non-collinear magnetic order, of which none was calculated, is likely to be lower.", "In its magnetic order, a distortion shifts atoms by up to 0.01 Å, which is averaged out in the structure that is given."]}, "run_times": {"this_property": ["The learned potential PET-OMat, first guess at the structure, which DFT may not use (26 atoms): 10 s on 4 vCPUs (AMD EPYC).", "The learned potential PET-OMat, screening and relaxations of candidate slabs, 6 runs: from 8 s (at most 96 atoms) to 11 min (at most 200 atoms, 7 faces) on 16 vCPUs (AMD EPYC), summing to 27 min.", "r²SCAN+U single point (78 atoms, 9 k-points, spin-polarised, cell with vacuum): 23 min on 16 vCPUs (AMD EPYC).", "r²SCAN+U single point, 15 runs (spin-polarised): from 9 s (26 atoms, 45 k-points) to 7.5 min (156 atoms, 6 k-points, cell with vacuum) on 16 vCPUs (AMD EPYC), summing to 27 min.", "r²SCAN+U single point (156 atoms, 40 k-points, spin-polarised, cell with vacuum): 17 min on 32 vCPUs (AMD EPYC).", "r²SCAN+U relaxation in a fixed cell, 4 runs (spin-polarised, cell with vacuum): from 76 s (52 atoms, 9 k-points, 7 steps) to 6.6 min (130 atoms, 6 k-points, 6 steps) on 16 vCPUs (AMD EPYC), summing to 12 min.", "r²SCAN+U single point with band energies, 2 runs (spin-polarised, cell with vacuum): 2.2 min (78 atoms, 9 k-points, bands at 20 k-points) and 4.2 min (130 atoms, 6 k-points, bands at 14 k-points) on 16 vCPUs (AMD EPYC).", "r²SCAN+U single point with band energies (26 atoms, 3×3×3 k-mesh, bands at 1 k-point, spin-polarised): 13 s on 4 vCPUs (AMD EPYC).", "HSE06 single point with band energies (26 atoms, 3×3×3 k-mesh, bands at 5 k-points, spin-polarised): 61 s on 16 vCPUs (AMD EPYC).", "HSE06 single point (52 atoms, 4 k-points, spin-polarised, cell with vacuum): 2.1 min on 16 vCPUs (AMD EPYC).", "Together these used 35 vCPU-hours.", "These runs were for 4 cuts of its faces together."]}}